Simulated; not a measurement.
{"formula": "LiBH4", "space_group": "P6_3mc", "property": "dielectric response", "method": {"name": "r²SCAN perturbation theory, at 0 K", "program": "dft", "known_error": "In our tests against measurements, in r²SCAN, electronic permittivities of main-group and closed-shell compounds were typically 4% too high (65 crystals)."}, "notes": ["Harmonic stretches of bonds to H lie several per cent above the real ones.", "The indices and the reflectance, at normal incidence, hold well below the gap and above the vibrations, and the polarisability is by Clausius and Mossotti's relation. A single permittivity is a mean over directions, and the single index and the reflectance follow from the mean electronic permittivity. The principal indices are listed lowest first, and the birefringence is their spread.", "Tensors have x along a and y in the plane of a and b, and a Born tensor is that of the atom at its site's listed position, with a row for each direction of the field. An element's sites are numbered in the structure's order.", "The listed frequencies are harmonic, at Γ and transverse, with each degenerate set given once, and a negative one is imaginary. Stability away from Γ wasn't calculated.", "The remaining notes are on the crystal's structure and ground state.", "A real form can lie above another if it is made at high pressure or temperature. DFT can also misrank two forms, as r²SCAN puts rutile above anatase, and hcp Co above bcc.", "The gap in r²SCAN is typically 20 to 30% too narrow, by our tests."], "caution": "The crystal's structure or ground state is in some doubt; see the notes after the results.", "values": {"static_permittivity": null, "electronic_permittivity": 2.36, "ionic_permittivity": null, "refractive_index": 1.54, "principal_refractive_indices": [1.513, 1.546, 1.546], "birefringence": 0.033, "reflectance_below_the_gap": 0.045, "electronic_polarisability_Å3_per_formula_unit": 4.08, "static_permittivity_tensor": null, "electronic_permittivity_tensor": [[2.39, 0, 0], [0, 2.39, 0], [0, 0, 2.29]], "born_charges_e": [{"site": "Li", "mean": 1.07, "tensor": [[1.11, 0, 0], [0, 1.11, 0], [0, 0, 0.98]]}, {"site": "B", "mean": 0.12, "tensor": [[0, 0, 0], [0, 0, 0], [0, 0, 0.38]]}, {"site": "H1", "mean": -0.37, "tensor": [[-0.16, 0, 0], [0, -0.16, 0], [0, 0, -0.79]]}, {"site": "H2", "mean": -0.27, "tensor": [[-0.38, 0.1, -0.12], [0.1, -0.26, 0.07], [-0.11, 0.06, -0.19]]}], "infrared_active_frequencies_cm-1": [-258, 251, 275, 1069, 1090, 1329, 2428, 2451, 2509], "permittivity_that_each_adds": null, "other_optical_frequencies_cm-1": [-233, 87, 226, 242, 245, 273, 282, 1076, 1090, 1327, 2431, 2451, 2559], "highest_polar_longitudinal_frequency_cm-1": 2562}, "structure": {"cell": {"a": 4.186, "c": 7.231}, "sites": [["Li", "2b", "1/3", "2/3", 0], ["B", "2b", "1/3", "2/3", 0.5719], ["H", "2b", "1/3", "2/3", 0.7395], ["H", "6c", 0.1757, 0.8243, 0.5149]], "relaxed_in": "r²SCAN", "starting_structure": "a calculated one from the Materials Project"}, "ground_state": {"method": "r²SCAN", "program": "dft", "energy_above_hull_meV_per_atom": 35, "magnetic_order": "none"}, "notes_on_the_results": {"notes": ["The static permittivity is too unsure to count as a result. A vibration at Γ is imaginary, at 258i cm⁻¹, so in r²SCAN the crystal would distort, unless zero-point motion or heat holds it. The ions' response holds only at a minimum. Moving the atoms along the vibration at 258i cm⁻¹ would lower the space group to Cc or Cm, or further, depending on how its components are combined. From the electrons and the real vibrations alone, the static permittivity would be 5.29 in the plane of a and b and 5.17 along c, with a mean of 5.25. That leaves out a polar vibration that came out imaginary or at zero, so a real crystal's value may be far higher for a field along that vibration's dipole.", "The lowest optical vibration's kinetic energy is 97% H, and the highest one's 92% H.", "By site, the lowest vibration's kinetic energy is 52% H2 and 45% H1.", "The remaining notes are on the crystal's structure and ground state.", "The crystal's relaxation moved far from the starting structure.", "The crystal lies 35 meV per atom above another structure of this formula, one from the Materials Project in space group Pnma."]}, "run_times": {"this_property": ["r²SCAN DFPT Γ-point phonons, permittivity and Born charges with their ground state (12 atoms, 144 k-points, further k-points of its own for the field's response): 14 s on 16 vCPUs (Intel Xeon)."]}}